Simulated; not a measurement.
{"formula": "C8H10CoN4O6S2", "space_group": "P-1", "property": "magnetic ground state among collinear orders", "method": {"name": "r²SCAN+rVV10", "program": "dft", "known_error": "On insulators without a U in our tests, it told rightly whether a magnet has a net moment or is an antiferromagnet in 124 of 135, missed measured ordered moments by 0.4 μB on average, and gave an order to 9 of 22 that really have none. Its competing phases and elements may have used any of our builds. Put on one zero, their energies agreed within 0.13 meV per atom in nine of ten, but about one magnetic run in fifty ended in another state."}, "notes": ["The moments are spins alone, and a site's is that within a sphere whose radius is about 0.4 of its atom's shortest bond.", "Without a U, the gap in r²SCAN+rVV10 of a compound with moments on an open d shell can be several times too narrow."], "caution": "Some of these results are doubtful; see the notes after them.", "structure": {"cell": {"a": 6.889, "b": 6.9, "c": 7.219, "alpha": 91.38, "beta": 103.83, "gamma": 114.4}, "sites": [["Co", "1a", 0, 0, 0], ["C", "2i", 0.1071, 0.7993, 0.6533], ["C", "2i", 0.1831, 0.6519, 0.7285], ["C", "2i", 0.2617, 0.8003, 0.3849], ["C", "2i", 0.3112, 0.591, 0.6391], ["O", "2i", -0.0005, 0.8788, 0.7242], ["O", "2i", 0.2424, 0.2843, 0.9875], ["O", "2i", 0.4009, 0.4678, 0.702], ["N", "2i", 0.1486, 0.8643, 0.4808], ["N", "2i", 0.346, 0.6689, 0.4693], ["H", "2i", 0.089, 0.9688, 0.4151], ["H", "2i", 0.1531, 0.5937, 0.861], ["H", "2i", 0.2966, 0.3362, 0.8747], ["H", "2i", 0.362, 0.3648, 0.1031], ["H", "2i", 0.4388, 0.6198, 0.4032], ["S", "2i", 0.2997, 0.8821, 0.1728]], "relaxed_in": "r²SCAN+rVV10", "starting_structure": "a measured one from the Crystallography Open Database"}, "values": {"magnetic_order": "ferromagnetic", "kind_of_order_is_decided_in_this_method": false, "net_moment_μB_per_formula_unit": 3.0, "magnetisation_T": 0.12, "site_moments_μB": {"Co": 2.53}, "list_of_orders": [{"order": "spins opposed in half of the Co–Co pairs at 6.89 Å and all at 7.22 Å", "energy_meV_per_magnetic_atom": -0.2}, {"order": "spins opposed in half of the Co–Co pairs at 6.89 Å and none at 7.22 Å", "energy_meV_per_magnetic_atom": -0.2}, {"order": "spins opposed in all of the Co–Co pairs at 6.89 Å and all at 7.22 Å", "energy_meV_per_magnetic_atom": -0.2}, {"order": "spins opposed in all of the Co–Co pairs at 6.89 Å and none at 7.22 Å", "energy_meV_per_magnetic_atom": -0.2}, {"order": "parallel spins", "energy_meV_per_magnetic_atom": 0}]}, "ground_state": {"method": "r²SCAN+rVV10", "program": "dft", "energy_above_hull_meV_per_atom": 133}, "notes_on_the_results": {"notes": ["By their coarse meshes of k-points, the list's energies can be several meV off.", "The lowest orders that were compared lie within 1 meV per magnetic atom of each other, so in this method the crystal would order only below about 10 K, if at all, unless other pairs of spins couple more strongly.", "The magnetic order is undecided, since the lowest states are too close to rank with confidence. One of them has opposed spins and no net moment, and the values are for another.", "No state is clearly lower than this one, of those found from nine collinear starts. The list's distances and energies, per Co, are from rougher runs with fewer k-points, on the structure relaxed from parallel spins. With the full k-points, and relaxed only where that promised a gain, the best other state lies 0.2 meV per Co lower. That is so slight that parallel spins are shown by convention. The gap depends on the order: in r²SCAN+rVV10 and on the same k-points, another state, with opposed spins and no net moment, has a gap that is 0.06 eV wider. The list leaves out further states, from −0.1 up.", "Other spin states of Co were relaxed from the one that is given, of a net 3 μB per Co, with any net moment held. They kept its symmetry, so another distortion could lower them. The state of 1 μB lies 540 meV per Co higher."]}}